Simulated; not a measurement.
{"formula": "Mg4HfIn5", "space_group": "P4/mmm", "property": "electric field gradients and quadrupole couplings", "method": {"name": "r²SCAN", "program": "dft", "known_error": "In our tests on 74 crystals, 83 quadrupole couplings of various elements lay typically 10% from the measured ones, and within 25% four times in five, though small ones can be far off."}, "notes": ["The gradients are for atoms at rest. Vzz is the tensor's principal value of largest size. A coupling is the size of eQVzz/h, for the isotope's tabulated quadrupole moment Q (Stone, IAEA, INDC(NDS)-0833, 2021). A site's number counts its element's sites in the structure's order.", "Spin–orbit coupling is left out, which can move the gradients at and beside Hf and In. In our tests it moved some heavy elements' by next to nothing, and Bi's in Bi₂Se₃ by over half."], "caution": "Some of these results are doubtful; see the notes after them.", "structure": {"cell": {"a": 3.172, "c": 22.15}, "sites": [["Mg", "2g", 0, 0, 0.198], ["Mg", "2g", 0, 0, 0.3997], ["Hf", "1a", 0, 0, 0], ["In", "1d", 0.5, 0.5, 0.5], ["In", "2h", 0.5, 0.5, 0.0989], ["In", "2h", 0.5, 0.5, 0.2992]], "relaxed_in": "r²SCAN", "starting_structure": "a calculated one from the Alexandria database"}, "values": {"sites": {"Mg1": {"Vzz_1e21_V_per_m2": 0.1, "asymmetry": 0.0, "isotope": "25Mg", "quadrupole_coupling_size_MHz": 0.469, "highest_NQR_line_MHz": 0.141}, "Mg2": {"Vzz_1e21_V_per_m2": 0.23, "asymmetry": 0.0, "isotope": "25Mg", "quadrupole_coupling_size_MHz": 1.09, "highest_NQR_line_MHz": 0.328}, "Hf": {"Vzz_1e21_V_per_m2": 16.5, "asymmetry": 0.0, "isotope": "177Hf", "quadrupole_coupling_size_MHz": 1345, "highest_NQR_line_MHz": 288}, "In1": {"Vzz_1e21_V_per_m2": -2.9, "asymmetry": 0.0, "Vzz_axis": "along c", "isotope": "115In", "quadrupole_coupling_size_MHz": 54.1, "highest_NQR_line_MHz": 9.02}, "In2": {"Vzz_1e21_V_per_m2": -9.41, "asymmetry": 0.0, "Vzz_axis": "along c", "isotope": "115In", "quadrupole_coupling_size_MHz": 176, "highest_NQR_line_MHz": 29.3}, "In3": {"Vzz_1e21_V_per_m2": -3.12, "asymmetry": 0.0, "Vzz_axis": "along c", "isotope": "115In", "quadrupole_coupling_size_MHz": 58.3, "highest_NQR_line_MHz": 9.71}}}, "ground_state": {"method": "r²SCAN", "program": "dft", "energy_above_hull_meV_per_atom": 32, "magnetic_order": "none"}, "notes_on_the_results": {"notes": ["By Löwdin's projections, In1's p orbital along the axis of Vzz holds 1.12 electrons, and the two across it 0.83 each on average; In2's p orbital along the axis of Vzz holds 1.08 electrons, and the two across it 0.78 each on average; In3's p orbital along the axis of Vzz holds 1.12 electrons, and the two across it 0.83 each on average. These counts move charge from anions to cations, so they compare only between sites with like neighbours, and to about 0.03 electron. In our tests such counts followed large changes of a gradient, but not always those of about 10%.", "At Mg1, Mg2 and Hf, a coarser mesh of k-points may change the gradient by up to a quarter, or by 0.04 × 10²¹ V/m² where it is small."]}, "run_times": {"this_property": ["r²SCAN single point with electric field gradients (10 atoms, 1,944 k-points): 16 s on 16 vCPUs (AMD EPYC).", "r²SCAN single point with electric field gradients (10 atoms, 784 k-points): 34 s on 4 vCPUs (AMD EPYC).", "r²SCAN single point (10 atoms, 484 k-points): 25 s on 4 vCPUs (AMD EPYC).", "Together these used 8.2 vCPU-minutes."]}}